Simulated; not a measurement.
{"material": "Cu₃Au(111) on TeO₂(101) (paratellurite structure)", "family": "metal films on oxides and halides", "design": {"metal": "Cu3Au(111)", "substrate": "TeO2(101)"}, "interface": "Cu₃Au(111) on TeO₂(101) (paratellurite structure)", "metal_structure": "L1₂", "model": "A clean film on a clean face, at 0 K. It is strained to a common cell with at least six of its atoms to a layer, and never to a smaller one or a multiple of that, even where the two lattices match, so it usually meets the face at many different sites. The work of adhesion is the work to part them, or twice the metal's surface energy if that is less. The contact angle follows from it by the Young–Dupré equation.", "method": "r²SCAN+rVV10 with PAW at 450 eV, in the DFT code. The learned potential PET-MAD searched for the face's reconstruction and the film's placing, and DFT relaxed the lowest that it found, with the ceramic's lower half held and the film's outer layers rigid. There is no dipole correction. Each material's crystal and surface energy, and an insulator's band edges, were calculated once beforehand, and aren't among this design's timed runs.", "check_against_measurements": {"summary": "The work of adhesion was compared with published wetting, mostly read at second hand (Harding 1970, Ogino 1973, Li 1992, Gladkikh 2015, and others). Nearly all is of liquid drops, whose works were divided by 0.78, the median ratio of the liquids' measured tensions to the calculated surface energies. On 46 pairs, changes were 0.73 J/m² off, against 0.84 for predicting none, but changes of substrate alone were no better than predicting none, and Fe, Co and Ni on silica came out about 1 J/m² too low. So the least change is supported only for a change of metal. A single contact angle, fitted to all pairs, does better, at 0.60. Pairs that reacted in the laboratory were left out, though some are allowed here, such as Ti on MgO. The angle was not scored, and the height and the barrier are unchecked. Three pairs that were found later, on Y₂O₃ and BaTiO₃, were missed by 0.4 to 0.6 J/m², and leave those figures nearly as they are. Only 16 of the listed crystals were compared, so the rest are unchecked, as are films of Sb, Bi and compounds.", "properties": {"work of adhesion": {"bar": "missed, with an error in a change of 0.73 J/m² where at most 0.45 was allowed, and 73% of signs right where 80% were needed", "least_change_taken_as_resolved": "0.8 J/m²"}}, "failed": {"a work of adhesion's change between two substrates": "an error in a change of 0.68 J/m², against a bar of 0.45 and 0.60 for predicting no change"}}, "known_limit": "The work to part is the strained film's, while the metal's surface energy is the unstrained one. The contact angle, the cap on the work of adhesion and any interface energy therefore mix the two, and may be biased where the strain changes the film's area by over 5%, as it does in this cell. The size of that bias wasn't calculated.", "warnings": ["To fit the cell, the film is strained by over 7% in one direction, far more than a thick film would hold. The work to part is that strained film's, while the metal's surface energy, which sets the contact angle and caps the work of adhesion, is the unstrained one.", "The film is perfectly ordered, and none of its elements is let gather at a face. Its contact angle is only formal."], "work_of_adhesion_J_per_m2": 0.76, "work_to_part_J_per_m2": 0.76, "work_to_part_before_sides_relax_J_per_m2": 1.16, "work_to_part_by_PET_MAD_J_per_m2": 0.5, "given_back_as_sides_relax_J_per_m2": {"film": 0.15, "ceramic": 0.25}, "contact_angle_degrees": 122, "metal_surface_energy_J_per_m2": 1.63, "ceramic_surface_energy_mean_of_both_faces_J_per_m2": 0.53, "first_layer_above_highest_ceramic_atom_angstrom": 2.21, "first_layer_to_nearest_ceramic_atom": {"Au–Te": {"least_angstrom": 3.42, "mean_angstrom": 3.58, "film_atoms": 2, "film_atoms_near_the_least": 2, "near_means_within_angstrom": 0.35}, "Au–O": {"least_angstrom": 3.25, "mean_angstrom": 3.33, "film_atoms": 2, "film_atoms_near_the_least": 2, "near_means_within_angstrom": 0.35}, "Cu–Te": {"least_angstrom": 2.68, "mean_angstrom": 3.22, "film_atoms": 6, "film_atoms_near_the_least": 1, "near_means_within_angstrom": 0.35}, "Cu–O": {"least_angstrom": 1.96, "mean_angstrom": 2.74, "film_atoms": 6, "film_atoms_near_the_least": 3, "near_means_within_angstrom": 0.35}}, "in_the_top_angstrom_of_a_cell_of_the_bare_face": "3 O and 2 Te", "area_angstrom2": 43.1, "film_principal_strains": [-0.0104, -0.0889], "angle_as_laid_between_film_shortest_in_plane_bond_and_face_shortest_repeat_degrees": 0.0, "k_mesh": [5, 3, 1], "electron_barrier_with_HSE06_edges_eV": 1.52, "ceramic_HSE06_gap_on_its_mesh_eV": 4.25, "barrier_range_over_the_middle_atoms_eV": 0.23, "barrier_definition": "The bulk's HSE06 conduction edge, lined up on the electrostatic potential at the slab's middle atoms, less the slab's r²SCAN+rVV10 Fermi level. The range is the span of those atoms' line-ups. That span is between single sites of a thin, relaxed slab, and isn't the mean's error. In 173 test designs the innermost atoms alone moved the mean by at most about 0.25 eV.", "bulk_HSE06_and_r2SCAN_edges_seconds_on_16_CPUs": 32, "crystals": ["TeO₂ is indexed in P41212, with a = 4.788 Å, c = 7.630 Å, as DFT relaxed it. It started from the Crystallography Open Database's entry 1530871, which PET-MAD relaxed first.", "Cu₃Au is indexed in Pm-3m, with a = 3.716 Å, as DFT relaxed it. It started from the Crystallography Open Database's entry 9013496, which PET-MAD relaxed first."], "structure_relaxed_by_PET_MAD": {"cell_angstrom": [[0.0, 4.788, 0.0], [-9.008, 0.0, 0.0], [0.0, 0.0, 31.026]], "elements": ["Te", "O", "O", "O", "Te", "O", "O", "Te", "O", "O", "O", "Te", "Te", "O", "O", "O", "Te", "O", "O", "Te", "O", "O", "O", "Te", "Te", "O", "O", "O", "Te", "O", "O", "Te", "O", "O", "O", "Te", "Cu", "Cu", "Cu", "Cu", "Cu", "Cu", "Au", "Au", "Cu", "Cu", "Cu", "Cu", "Cu", "Cu", "Au", "Au", "Cu", "Cu", "Cu", "Cu", "Cu", "Cu", "Au", "Au", "Cu", "Cu", "Cu", "Cu", "Cu", "Cu", "Au", "Au"], "positions_angstrom": [[-6.805, 0.039, 5.586], [-8.862, 4.063, 5.708], [-5.053, 0.873, 5.5], [-2.329, 0.701, 5.995], [-3.59, 2.063, 6.303], [-7.541, 1.398, 6.652], [-6.134, 3.712, 7.036], [-0.887, 4.584, 7.188], [-2.133, 3.184, 7.422], [-8.699, 3.139, 8.345], [-4.24, 1.671, 8.042], [-6.954, 2.504, 8.329], [-3.885, 0.102, 9.475], [-6.538, 4.107, 9.624], [-2.103, 0.656, 9.65], [-8.51, 1.106, 10.205], [-0.969, 2.279, 10.493], [-4.771, 1.241, 10.691], [-3.419, 3.671, 11.201], [-7.195, 4.657, 11.332], [-8.682, 3.512, 11.648], [-6.095, 3.03, 12.196], [-1.65, 1.696, 12.193], [-4.295, 2.468, 12.353], [-1.248, 0.125, 13.537], [-3.95, 3.959, 13.884], [-8.507, 0.842, 13.572], [-6.059, 0.717, 14.436], [-7.304, 2.138, 14.695], [-2.092, 1.254, 14.862], [-0.553, 3.641, 15.116], [-4.606, 4.531, 15.57], [-5.781, 3.066, 16.035], [-3.078, 3.365, 16.448], [-8.213, 1.522, 16.236], [-1.353, 2.425, 16.363], [-5.606, 7.31, 18.128], [-10.089, 4.908, 18.683], [-7.794, 6.076, 18.18], [-12.316, 3.68, 18.454], [-5.634, 4.93, 19.025], [-10.118, 7.326, 19.183], [-7.85, 3.698, 18.91], [-12.386, 6.058, 18.993], [-6.787, 4.346, 21.275], [-11.324, 6.769, 21.306], [-8.992, 3.266, 21.298], [-4.542, 5.611, 21.319], [-6.716, 6.693, 20.415], [-11.267, 4.37, 20.863], [-8.995, 5.671, 20.987], [-4.55, 3.225, 20.789], [-8.264, 6.904, 23.38], [-12.768, 4.51, 23.38], [-6.012, 3.313, 23.38], [-10.516, 5.707, 23.38], [-8.264, 4.51, 23.38], [-12.768, 6.904, 23.38], [-6.012, 5.707, 23.38], [-10.516, 3.313, 23.38], [-5.261, 6.904, 25.526], [-9.765, 4.51, 25.526], [-7.513, 5.707, 25.526], [-12.017, 3.313, 25.526], [-5.261, 4.51, 25.526], [-9.765, 6.904, 25.526], [-7.513, 3.313, 25.526], [-12.017, 5.707, 25.526]]}, "structure_relaxed_by_DFT": {"cell_angstrom": [[0.0, 4.788, 0.0], [-9.008, 0.0, 0.0], [0.0, 0.0, 31.026]], "elements": ["Te", "O", "O", "O", "Te", "O", "O", "Te", "O", "O", "O", "Te", "Te", "O", "O", "O", "Te", "O", "O", "Te", "O", "O", "O", "Te", "Te", "O", "O", "O", "Te", "O", "O", "Te", "O", "O", "O", "Te", "Cu", "Cu", "Cu", "Cu", "Cu", "Cu", "Au", "Au", "Cu", "Cu", "Cu", "Cu", "Cu", "Cu", "Au", "Au", "Cu", "Cu", "Cu", "Cu", "Cu", "Cu", "Au", "Au", "Cu", "Cu", "Cu", "Cu", "Cu", "Cu", "Au", "Au"], "positions_angstrom": [[-6.805, 0.039, 5.586], [-8.862, 4.063, 5.708], [-5.053, 0.873, 5.5], [-2.329, 0.701, 5.995], [-3.59, 2.063, 6.303], [-7.541, 1.398, 6.652], [-6.134, 3.712, 7.036], [-0.887, 4.584, 7.188], [-2.133, 3.184, 7.422], [-8.699, 3.139, 8.345], [-4.24, 1.671, 8.042], [-6.954, 2.504, 8.329], [-3.885, 0.102, 9.475], [-6.538, 4.107, 9.624], [-2.103, 0.656, 9.65], [-8.51, 1.106, 10.205], [-0.969, 2.279, 10.493], [-4.771, 1.241, 10.691], [-3.441, 3.664, 11.166], [-7.205, 4.645, 11.328], [-8.673, 3.5, 11.62], [-6.101, 3.026, 12.184], [-1.644, 1.719, 12.176], [-4.304, 2.476, 12.337], [-1.285, 0.136, 13.556], [-3.988, 3.981, 13.829], [-8.528, 0.83, 13.599], [-6.054, 0.793, 14.397], [-7.355, 2.155, 14.671], [-2.149, 1.246, 14.818], [-0.627, 3.648, 15.1], [-4.626, 4.568, 15.506], [-5.815, 3.148, 15.99], [-3.156, 3.317, 16.416], [-8.175, 1.543, 16.243], [-1.398, 2.477, 16.415], [-5.599, 7.367, 18.107], [-10.105, 4.909, 18.516], [-7.749, 6.098, 18.142], [-12.355, 3.715, 18.388], [-5.638, 4.977, 18.98], [-10.115, 7.349, 19.075], [-7.851, 3.718, 18.86], [-12.381, 6.089, 18.951], [-6.791, 4.371, 21.194], [-11.306, 6.786, 21.211], [-8.982, 3.248, 21.226], [-4.535, 5.634, 21.241], [-6.719, 6.74, 20.441], [-11.26, 4.382, 20.789], [-9.001, 5.657, 20.824], [-4.544, 3.247, 20.72], [-8.272, 6.901, 23.293], [-12.776, 4.507, 23.293], [-6.02, 3.31, 23.293], [-10.524, 5.704, 23.293], [-8.272, 4.508, 23.293], [-12.776, 6.901, 23.293], [-6.02, 5.704, 23.293], [-10.524, 3.31, 23.293], [-5.269, 6.901, 25.438], [-9.773, 4.507, 25.438], [-7.521, 5.704, 25.438], [-12.025, 3.31, 25.438], [-5.269, 4.507, 25.438], [-9.773, 6.901, 25.438], [-7.521, 3.31, 25.438], [-12.025, 5.704, 25.438]]}, "notes_on_the_results": {"warnings": ["Relaxed from where they part, the two sides would give 0.81 J/m². The work to part is less, since a side lies lower when it's relaxed as it was first made."]}, "run_times": ["search of a film's placings with PET-MAD (68 atoms): 103 s on 16 vCPUs (AMD EPYC).", "r²SCAN+rVV10 relaxation of a slab, 5 runs (32 to 68 atoms): 35 to 158 s each on 16 vCPUs (AMD EPYC, Intel Xeon).", "r²SCAN+rVV10 levels of a slab (68 atoms): 60 s on 16 vCPUs (AMD EPYC)."]}